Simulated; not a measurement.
{"material": "Ti(0001) on TaSi₂(11−21) (C40 structure)", "family": "metal films on ceramics with which they would react", "design": {"metal": "Ti(0001)", "substrate": "TaSi2(11-21)"}, "interface": "Ti(0001) on TaSi₂(11−21) (C40 structure)", "metal_structure": "hcp", "model": "A clean film on a clean face, at 0 K. It is strained to a common cell with at least six of its atoms to a layer, and never to a smaller one or a multiple of that, even where the two lattices match, so it usually meets the face at many different sites. The work of adhesion is the work to part them, or twice the metal's surface energy if that is less. The contact angle follows from it by the Young–Dupré equation.", "method": "r²SCAN+rVV10 with PAW at 450 eV, in the DFT code. The learned potential PET-MAD searched for the face's reconstruction and the film's placing, and DFT relaxed the lowest that it found, with the ceramic's lower half held and the film's outer layers rigid. There is no dipole correction. The metal's surface energy is for the film's own strain, by r²SCAN+rVV10, with its own PAW datasets and a smooth cutoff centred on 360 eV. The crystal was strained in the plane as the film is, and its planes' spacing was relaxed. A slab of eight such planes, with one cell in the plane and so no room to reconstruct, was relaxed along its normal, and counted from that crystal. Left free, its planes had moved sideways by under 0.5 Å. With no strain that method gives 2.40 J/m², against 2.40 at 450 eV in the DFT code. Each material's crystal, the ceramic's surface energy and an insulator's band edges were calculated once beforehand, and aren't among this design's timed runs. The crystals and edges are from the DFT code, and a surface energy whose method isn't given above is from the DFT code.", "check_against_measurements": {"summary": "This method failed its check. On 45 pairs that would react, changes in the work of adhesion were 1.3 J/m² from those of liquid drops, mostly read at second hand, where 0.45 was allowed and predicting none gives 0.94. Under half of the large changes had the right sign. The drops' works were divided by 0.78, for temperature. A real drop lies on the products of its reaction, while this film lies on the unreacted crystal. The angle was not scored, and the height and any barrier are unchecked.", "properties": {}}, "caution": "Some of these results are doubtful; see the notes after them.", "work_of_adhesion_J_per_m2": 4.43, "work_to_part_J_per_m2": 4.43, "work_to_part_before_sides_relax_J_per_m2": 4.93, "work_to_part_by_PET_MAD_J_per_m2": 4.19, "given_back_as_sides_relax_J_per_m2": {"film": 0.31, "ceramic": 0.19}, "contact_angle_degrees": 12, "metal_surface_energy_J_per_m2": 2.24, "ceramic_surface_energy_mean_of_both_faces_J_per_m2": 2.35, "first_layer_above_highest_ceramic_atom_angstrom": 1.92, "first_layer_to_nearest_ceramic_atom": {"Ti–Si": {"least_angstrom": 2.48, "mean_angstrom": 2.61, "film_atoms": 7, "film_atoms_near_the_least": 7, "near_means_within_angstrom": 0.35}, "Ti–Ta": {"least_angstrom": 2.6, "mean_angstrom": 3.01, "film_atoms": 7, "film_atoms_near_the_least": 3, "near_means_within_angstrom": 0.35}}, "in_the_top_angstrom_of_a_cell_of_the_bare_face": "6 Si and 3 Ta", "area_angstrom2": 57.6, "film_principal_strains": [0.0657, 0.0397], "angle_as_laid_between_film_shortest_in_plane_bond_and_face_shortest_repeat_degrees": 19.2, "k_mesh": [4, 4, 1], "crystals": ["TaSi₂ is indexed in P6422, with a = 4.767 Å, c = 6.556 Å, as DFT relaxed it. It started from the Crystallography Open Database's entry 1532207, which PET-MAD relaxed first."], "structure_relaxed_by_PET_MAD": {"cell_angstrom": [[3.901, 7.105, 0.0], [-8.105, 0.0, 0.0], [0.0, 0.0, 27.143]], "elements": ["Si", "Ta", "Si", "Ta", "Si", "Si", "Si", "Ta", "Si", "Si", "Ta", "Si", "Ta", "Si", "Si", "Si", "Ta", "Si", "Si", "Ta", "Si", "Ta", "Si", "Si", "Si", "Ta", "Si", "Si", "Ta", "Si", "Ta", "Si", "Si", "Si", "Ta", "Si", "Ti", "Ti", "Ti", "Ti", "Ti", "Ti", "Ti", "Ti", "Ti", "Ti", "Ti", "Ti", "Ti", "Ti", "Ti", "Ti", "Ti", "Ti", "Ti", "Ti", "Ti", "Ti", "Ti", "Ti", "Ti", "Ti", "Ti", "Ti"], "positions_angstrom": [[-1.431, 4.74, 5.5], [0.03, 2.428, 5.718], [-6.653, 0.162, 5.658], [1.06, 5.326, 5.982], [-4.109, 0.518, 5.812], [-5.607, 3.129, 5.872], [-2.431, 2.537, 6.167], [-3.832, 4.926, 6.389], [-1.007, 0.098, 6.205], [-6.672, 1.582, 7.733], [-1.391, 6.362, 7.795], [-0.016, 4.035, 7.862], [-4.177, 2.273, 8.046], [1.133, 6.946, 8.087], [2.431, 4.708, 8.165], [-3.903, 6.522, 8.469], [-1.067, 1.767, 8.523], [-2.434, 4.117, 8.577], [0.025, 5.562, 9.971], [1.419, 3.23, 10.063], [-5.276, 0.924, 10.048], [2.47, 6.251, 10.412], [-4.206, 3.837, 10.388], [-2.852, 1.58, 10.376], [-1.088, 3.376, 10.687], [-2.448, 5.723, 10.758], [0.358, 0.96, 10.776], [-5.221, 2.434, 12.273], [-3.933, 0.085, 12.208], [1.512, 4.917, 12.418], [-2.812, 3.193, 12.602], [-4.242, 5.518, 12.737], [-1.437, 0.684, 12.635], [-6.527, 0.215, 12.832], [0.38, 2.557, 12.868], [-0.875, 4.844, 12.921], [-4.351, 7.351, 14.855], [0.669, 5.992, 14.78], [-1.502, 8.365, 14.785], [3.466, 10.423, 15.216], [1.325, 8.722, 14.794], [-1.301, 11.135, 14.553], [-2.404, 5.427, 14.864], [-2.881, 6.937, 17.12], [-5.6, 5.714, 16.927], [-0.012, 7.781, 17.064], [-2.394, 9.912, 17.002], [2.742, 8.703, 17.176], [0.504, 10.682, 16.86], [-0.629, 4.875, 17.162], [-4.663, 7.188, 19.33], [0.57, 6.173, 19.33], [-1.79, 8.203, 19.33], [3.956, 10.233, 19.33], [1.083, 9.218, 19.33], [-1.276, 11.248, 19.33], [-2.304, 5.158, 19.33], [-2.919, 6.85, 21.643], [-5.792, 5.835, 21.643], [-0.046, 7.865, 21.643], [-2.405, 9.895, 21.643], [2.827, 8.88, 21.643], [0.468, 10.91, 21.643], [-0.56, 4.82, 21.643]]}, "structure_relaxed_by_DFT": {"cell_angstrom": [[3.901, 7.105, 0.0], [-8.105, 0.0, 0.0], [0.0, 0.0, 27.143]], "elements": ["Si", "Ta", "Si", "Ta", "Si", "Si", "Si", "Ta", "Si", "Si", "Ta", "Si", "Ta", "Si", "Si", "Si", "Ta", "Si", "Si", "Ta", "Si", "Ta", "Si", "Si", "Si", "Ta", "Si", "Si", "Ta", "Si", "Ta", "Si", "Si", "Si", "Ta", "Si", "Ti", "Ti", "Ti", "Ti", "Ti", "Ti", "Ti", "Ti", "Ti", "Ti", "Ti", "Ti", "Ti", "Ti", "Ti", "Ti", "Ti", "Ti", "Ti", "Ti", "Ti", "Ti", "Ti", "Ti", "Ti", "Ti", "Ti", "Ti"], "positions_angstrom": [[-1.431, 4.74, 5.5], [0.03, 2.428, 5.718], [-6.653, 0.162, 5.658], [1.06, 5.326, 5.982], [-4.109, 0.518, 5.812], [-5.607, 3.129, 5.872], [-2.431, 2.537, 6.167], [-3.832, 4.926, 6.389], [-1.007, 0.098, 6.205], [-6.672, 1.582, 7.733], [-1.391, 6.362, 7.795], [-0.016, 4.035, 7.862], [-4.177, 2.273, 8.046], [1.133, 6.946, 8.087], [2.431, 4.708, 8.165], [-3.903, 6.522, 8.469], [-1.067, 1.767, 8.523], [-2.434, 4.117, 8.577], [0.017, 5.566, 9.983], [1.426, 3.238, 10.076], [-5.272, 0.915, 10.06], [2.46, 6.262, 10.423], [-4.183, 3.844, 10.408], [-2.849, 1.6, 10.401], [-1.084, 3.378, 10.701], [-2.441, 5.731, 10.778], [0.358, 0.969, 10.786], [-5.216, 2.417, 12.296], [-3.918, 0.076, 12.222], [1.499, 4.892, 12.425], [-2.818, 3.205, 12.614], [-4.244, 5.535, 12.76], [-1.419, 0.688, 12.65], [-6.514, 0.22, 12.852], [0.397, 2.573, 12.886], [-0.901, 4.843, 12.95], [-4.353, 7.305, 14.863], [0.691, 5.954, 14.805], [-1.53, 8.379, 14.824], [3.462, 10.372, 15.249], [1.296, 8.715, 14.784], [-1.262, 11.124, 14.593], [-2.376, 5.414, 14.942], [-2.879, 6.926, 17.104], [-5.585, 5.699, 16.929], [0.002, 7.724, 17.04], [-2.374, 9.905, 16.979], [2.75, 8.655, 17.167], [0.526, 10.638, 16.871], [-0.572, 4.846, 17.138], [-4.653, 7.178, 19.297], [0.58, 6.163, 19.297], [-1.78, 8.193, 19.297], [3.966, 10.223, 19.297], [1.093, 9.208, 19.297], [-1.266, 11.238, 19.297], [-2.294, 5.148, 19.297], [-2.909, 6.839, 21.61], [-5.782, 5.824, 21.61], [-0.036, 7.854, 21.61], [-2.395, 9.884, 21.61], [2.837, 8.869, 21.61], [0.478, 10.899, 21.61], [-0.55, 4.809, 21.61]]}, "notes_on_the_results": {"warnings": ["To fit the cell, the film's area is enlarged by over 5%. The metal's surface energy is that strained film's. The comparison with measurements used unstrained ones, so it doesn't test this one.", "The work to part, the contact angle and any cap on the work of adhesion are the strained film's too. A thick film or a drop would shed the strain, and its values would need a less strained cell.", "By PET-MAD's energies of known phases, these two would react, by 0.50 eV an atom. This is their contact before any new phase has grown."]}, "run_times": ["search of a film's placings with PET-MAD (64 atoms): 49 s on 16 vCPUs (Intel Xeon).", "r²SCAN+rVV10 relaxation of a slab, 5 runs (28 to 64 atoms): 72 to 336 s each on 16 vCPUs (Intel Xeon).", "r²SCAN+rVV10 relaxation of a metal's crystal and slab, 4 runs (2 to 8 atoms): 16 to 45 s each on 16 vCPUs (AMD EPYC, Intel Xeon)."]}